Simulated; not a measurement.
{"formula": "ZnS", "space_group": "P6_3mc", "property": "surface energy and band edges", "of": {"face": "(1 1 -2 1)", "terminations": ["ZnS, with ZnS at 0.12 Å beneath it as cut", "ZnS, with ZnS at 0.12 Å beneath it as cut"]}, "method": {"name": "r²SCAN on a slab", "program": "dft", "known_error": "We haven't tested such a face's values against measurement."}, "notes": ["The cut breaks 10.0 Zn–S (2.33 to 2.34 Å) bonds per nm², for the two new faces together.", "The slab's two sides end in the same planes, but their atoms may lie differently, so its energy and stress are their means, and any pair of numbers has one for each.", "The slab is bare and stoichiometric. A learned potential (PET-OMat) chose its cut and starting positions, from which r²SCAN relaxed it, with its middle held. A reconstruction may have been missed.", "The remaining notes are on the crystal's structure and ground state.", "The gap in r²SCAN is typically 20 to 30% too narrow, by our tests."], "caution": "Some of these results are doubtful; see the notes after them.", "values": {"mean_surface_energy_J_per_m2": 0.6, "ionisation_energy_eV": null, "electron_affinity_eV": null, "mean_tensile_surface_stress_averaged_over_directions_N_per_m": 0.1, "outer_atoms_move_out_from_slab_middle_A": [{"S": 0.15, "Zn": -0.34}, {"S": 0.22, "Zn": -0.69}]}, "structure": {"cell": {"a": 3.811, "c": 49.799}, "sites": [["Zn", "2a", 0, 0, 0], ["Zn", "2a", 0, 0, 0.1252], ["Zn", "2a", 0, 0, 0.3126], ["Zn", "2b", "1/3", "2/3", 0.0626], ["Zn", "2b", "1/3", "2/3", 0.2501], ["Zn", "2b", "1/3", "2/3", 0.4375], ["Zn", "2b", "1/3", "2/3", 0.6876], ["Zn", "2b", "1/3", "2/3", 0.875], ["S", "2a", 0, 0, 0.0469], ["S", "2a", 0, 0, 0.172], ["S", "2a", 0, 0, 0.3594], ["S", "2b", "1/3", "2/3", 0.1095], ["S", "2b", "1/3", "2/3", 0.297], ["S", "2b", "1/3", "2/3", 0.4844], ["S", "2b", "1/3", "2/3", 0.7345], ["S", "2b", "1/3", "2/3", 0.9219]], "relaxed_in": "r²SCAN", "starting_structure": "a measured one from the Crystallography Open Database", "slab": {"atoms": 288, "thickness_A": 17.1, "surface_cell": {"a": 6.6, "b": 49.94, "gamma": 86.2}}}, "ground_state": {"method": "r²SCAN", "program": "dft", "energy_above_hull_meV_per_atom": 0, "magnetic_order": "none"}, "notes_on_the_results": {"notes": ["Once relaxed, the slab seems to have an electric field inside, which tilts its levels from one face to the other. So its levels are unreliable, and aren't given as values.", "Relaxing moves Zn atoms by up to 1.0 Å, so the values are of a face that has rearranged, and may no longer end as it was cut.", "Another cut of this face, which the learned potential puts about as low or lower, wasn't calculated to the end or failed a check."]}, "run_times": {"this_property": ["The learned potential PET-OMat, first guess at the structure, which DFT may not use (32 atoms): 7 s on 4 vCPUs (AMD EPYC).", "The learned potential PET-OMat, screening and relaxations of candidate slabs, 5 runs: from 14 s (at most 128 atoms) to 4.1 min (at most 200 atoms, 5 faces) on 16 vCPUs, summing to 11 min.", "r²SCAN relaxation in a fixed cell, 3 runs (cell with vacuum): from 2.7 min (128 atoms, 5 k-points, 5 steps) to 8.2 min (192 atoms, 6 k-points, 7 steps) on 16 vCPUs (AMD EPYC), summing to 15 min.", "r²SCAN relaxation in a fixed cell, 2 runs (288 atoms, 3 k-points, cell with vacuum, 5 steps): 4.9 to 6.1 min each on 32 vCPUs (AMD EPYC).", "r²SCAN relaxation in a fixed cell (192 atoms, 3 k-points, cell with vacuum, 4 steps): 10 s on one H100 GPU.", "r²SCAN single point (192 atoms, 4 k-points, cell with vacuum): 8 s on one H100 GPU.", "r²SCAN single point, 2 runs (32 atoms, 52 k-points): 54 s to 1.8 min each on 4 vCPUs.", "r²SCAN single point, 11 runs: from 48 s (32 atoms, 88 k-points) to 14 min (288 atoms, 4 k-points, cell with vacuum) on 16 vCPUs (AMD EPYC), summing to 48 min.", "r²SCAN single point, 4 runs (288 atoms, cell with vacuum): from 6.8 min (5 k-points) to 1.9 h (18 k-points) on 32 vCPUs, summing to 3.2 h.", "r²SCAN single point with band energies, 2 runs (288 atoms, cell with vacuum): 14 min (4 k-points, bands at 10 k-points) and 18 min (5 k-points, bands at 11 k-points) on 32 vCPUs (AMD EPYC).", "r²SCAN single point with band energies (32 atoms, 36 k-points, bands at 1 k-point): 32 s on 4 vCPUs (AMD EPYC).", "r²SCAN single point with band energies (192 atoms, 8 k-points, bands at 15 k-points, cell with vacuum): 18 min on 16 vCPUs (AMD EPYC).", "HSE06 single point (32 atoms, 36 k-points): 49 s on 32 vCPUs (AMD EPYC).", "HSE06 single point, out of memory, 2 runs (192 atoms, cell with vacuum): 24 s (2 k-points) and 42 s (3 k-points) on 16 vCPUs (AMD EPYC).", "HSE06 single point (128 atoms, 5 k-points, cell with vacuum): 5.2 h on 32 vCPUs (Intel Xeon).", "Together these used 316 vCPU-hours and 17 s of an H100.", "These runs were for 4 cuts of its faces together."]}}